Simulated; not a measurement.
{"formula": "BaLaMnH6", "space_group": "F-43m", "property": "refractive index and optical absorption", "method": {"name": "r²SCAN by independent particles, moved to HSE06's gap, without excitons, local fields, phonons or spin–orbit coupling", "program": "dft", "known_error": "In our tests on 54 crystals with direct gaps over 1.2 eV, it missed the refractive index measured below the gap by 3% on average, while Abbe numbers were about a quarter too high, and absorption near the edge was often only half the measured."}, "notes": ["r²SCAN misplaces the f levels of La, so the transitions from or to them are unreliable.", "The onsets share the error of HSE06's gap. In our tests on eight compounds of Cr, Fe, Co or Ni without moments, HSE06's gap was always wider than the measured one, by 0.5 to 2.3 eV, about as much as it lay above plain r²SCAN's."], "caution": "Some of these results are doubtful; see the notes after them.", "values": {"refractive_index_at_long_wavelengths": 2.46, "electronic_permittivity": 6.05, "refractive_index_at_589_nm": 2.99, "abbe_number": null, "onset_of_direct_absorption_at_1_per_μm_eV": 2.06, "onset_above_band_gap_eV": 0.36, "onset_of_direct_absorption_at_10_per_μm_eV": 2.43, "direct_absorption_at_589_nm_per_μm": 4.1, "efficiency_of_an_ideal_solar_cell_0.5_μm_thick_by_direct_absorption_percent": 16.9}, "structure": {"cell": {"a": 7.58}, "sites": [["Ba", "4a", 0, 0, 0], ["La", "4b", 0.5, 0.5, 0.5], ["Mn", "4c", 0.25, 0.25, 0.25], ["H", "24g", 0.0266, 0.25, 0.25]], "relaxed_in": "r²SCAN", "starting_structure": "a calculated one, made by putting other elements into a structure from the Materials Project or the Crystallography Open Database and relaxing it with the learned potential PET-OMat"}, "ground_state": {"method": "r²SCAN", "program": "dft", "energy_above_hull_meV_per_atom": 48, "magnetic_order": "none"}, "notes_on_the_results": {"notes": ["Every transition is moved up by 0.82 eV, which makes the least direct gap 2.06 eV, as in HSE06. The band gap in HSE06 is 1.70 eV, and without phonons nothing is absorbed between the two.", "The transition across r²SCAN's least direct gap, at X, is weak: its Kane energy 2|p|²/m is 0.26 eV, as a mean over polarisations. That is summed over the 2 transitions within about 0.03 eV of the lowest. No transition at that point up to 3.0 eV higher has a mean Kane energy of 1 eV.", "Up to 9 eV, the mean ε₂, smoothed by 0.1 eV, has peaks of 5.1 at 3.1 eV, 4.2 at 4.2 eV and 9.0 at 7.0 eV.", "Light of 589 nm lies above the direct gap, so the index there is the real part of a complex one, which we haven't tested and which can change fast with the wavelength. The index rises by 0.1272 from 656 to 486 nm, for an Abbe number of 15.6, which doesn't count, since the crystal absorbs at or near those wavelengths.", "Sunlight (AM1.5G) offers 22.6 mA/cm² above the band gap of 1.70 eV, of which a film 500 nm thick on a mirror, with no reflection at its front, absorbs 13.3 by direct transitions. With only the radiative loss of a perfect absorber with that gap, a film's efficiency would be 16.9%. With so indirect a gap a real film also absorbs with a phonon's help, as silicon does, and could be far more efficient.", "The remaining notes are on the crystal's structure and ground state.", "At its size, the gap in r²SCAN is typically 20 to 40% too narrow, by our tests, and can be under half the real one."]}, "run_times": {"this_property": ["HSE06 single point with band energies (9 atoms, 5×5×5 k-mesh, bands at 3 k-points): 11 s on 16 vCPUs (Intel Xeon).", "r²SCAN single point with independent-particle optics (9 atoms, 7×7×7 k-mesh, 69 bands, k·p interpolation between the k-points): 31 s on 4 vCPUs (Intel Xeon).", "r²SCAN single point with independent-particle optics (9 atoms, 7×7×7 k-mesh, 1 k-point for the optics, 34 empty bands): 17 s on 4 vCPUs (Intel Xeon).", "Together these used 6.1 vCPU-minutes."]}}